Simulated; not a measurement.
{"formula": "Ru2FeSi", "space_group": "Fm-3m", "property": "orbital make-up of the electronic states", "method": {"name": "r²SCAN, with Löwdin's projections of the states", "program": "our DFT code", "known_error": "In our tests on 61 crystals, our DFT code and VASP agreed within 0.05 eV on a centre and 1 point on a share nine times in ten, but another choice of orbitals often changes a share by 10 to 60% of itself, and typically moves a centre by 0.1 eV, or by 0.3 for an early metal's d and 0.7 for a metal's p."}, "notes": ["Our DFT code projects the states on free atoms' orbitals, made orthogonal by Löwdin's method, and our own script averages over energy, so counts and shares are approximate.", "A shell's centre is the mean energy of the middle 80% of its filled states, over all its element's atoms, and its marks are the means around their 10% and 90% points. Its count includes its share of the bonds, so a formally empty shell has one too.", "Energies are from the Fermi level, and states are counted down to −12 eV, or −17 for Si 3p. A shell may have gaps between its marks, so its centre is a mean and needn't be a level. Weight in a distant band can pull a mark far out, and the centre too.", "Densities of states are of both spins, and are converged to about 5%, except beside narrow peaks and in dips. Those at the Fermi level are averaged over about 0.1 eV, so beside a steep edge they take in its tail.", "The rest of the states lies in shells that aren't named, such as most elements' outer s, or in no orbital, as between the atoms. Most metals' empty p shells aren't projected on, so their neighbours' counts and shares take in part of that weight.", "The remaining notes are on the crystal's structure and ground state.", "r²SCAN can give a metal moments that are too large, or that the real one lacks, and can choose the wrong order."], "structure": {"cell": {"a": 5.872}, "sites": [["Ru", "8c", 0.25, 0.25, 0.25], ["Fe", "4a", 0, 0, 0], ["Si", "4b", 0.5, 0.5, 0.5]], "relaxed_in": "r²SCAN", "starting_structure": "a calculated one from the Materials Project"}, "values": {"filled_shells": {"Ru 4d": {"electrons_per_atom": 7.5, "centre_eV": -2.86, "lower_mark_eV": -5.7, "upper_mark_eV": -0.7}, "Fe 3d": {"electrons_per_atom": 6.4, "centre_eV": -3.72, "lower_mark_eV": -5.6, "upper_mark_eV": -1.5}, "Si 3p": {"electrons_per_atom": 2.8, "centre_eV": -4.7, "lower_mark_eV": -6.7, "upper_mark_eV": -1.9}}, "states_at_the_fermi_level_per_eV_per_atom": 0.51, "mean_states_per_eV_per_atom_in_ranges_from_the_fermi_level": {"−1.5 to 0 eV": 0.75, "−0.3 to 0 eV": 0.65, "0 to 0.3 eV": 0.3, "0 to 1.5 eV": 0.58}, "shares_at_the_fermi_level_percent": {"Ru 4d": 78, "Fe 3d": 14, "Si 3p": 3, "the rest": 5}, "states_at_the_fermi_level_per_eV_per_atom_of_its_element": {"Ru 4d": 0.8, "Fe 3d": 0.29, "Si 3p": 0.062}}, "ground_state": {"method": "r²SCAN", "program": "our DFT code", "energy_above_hull_meV_per_atom": 0, "magnetic_order": "ferromagnetic"}, "notes_on_the_results": {"notes": ["Within 1.5 eV of the Fermi level the density of states, per eV and atom and averaged over about 0.1 eV, is highest (1.22) at the upper end of that range. Within 1.5 eV of the Fermi level it is lowest (0.18) at +0.45 eV."]}, "run_times": {"this_property": ["Our DFT code, r²SCAN single point with density of states (4 atoms, 11×11×11 k-mesh, 19×19×19 k-mesh for the density of states, spin-polarised): 16 s on 4 vCPUs (AMD EPYC)."]}}